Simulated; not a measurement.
{"formula": "Na3Cr2VTe6", "space_group": "C2/m", "property": "band gap", "method": {"name": "HSE06, without phonons or spin–orbit coupling", "program": "dft", "known_error": "In our tests on 44 magnetic insulators of 3d metals, HSE06 missed the measured gap, mostly an edge of absorption, by 0.7 eV on average, and was usually too wide."}, "notes": ["The least direct gap is taken within one spin.", "Spin–orbit coupling, which is left out, may narrow or close this gap.", "In our tests on 257 tellurides, it took 0.2 eV off the gap in the median, and up to 0.6.", "HSE06's band edges were sought on its k-mesh, at points where the ground state's bands lie at or near their edges, and where its own levels pointed to a narrower gap. So a place that symmetry doesn't fix is usually taken from those bands, and is only rough.", "HSE06 can open a false gap in a magnetic chalcogenide, pnictide or intermetallic compound of V, Cr, Fe, Co or Ni that is really a metal, or make a real gap far too wide: in one of our tests three times the measured one.", "HSE06 with spin–orbit coupling isn't set up here for magnets.", "Coordinates of k are in the reciprocal axes of the conventional cell.", "The remaining notes are on the crystal's structure and ground state.", "r²SCAN+rVV10 can give a metal moments that are too large, or that the real one lacks, and can choose the wrong order."], "caution": "The crystal's structure or ground state is in some doubt; see the notes after the results.", "structure": {"cell": {"a": 6.988, "b": 12.079, "c": 7.731, "beta": 107.54}, "sites": [["Na", "2a", 0, 0, 0], ["Na", "4g", 0, 0.3337, 0], ["Cr", "4h", 0, 0.1669, 0.5], ["V", "2d", 0, 0.5, 0.5], ["Te", "4i", 0.2309, 0, 0.7058], ["Te", "8j", 0.2372, 0.3319, 0.7053]], "relaxed_in": "r²SCAN+rVV10", "starting_structure": "a calculated one from the Alexandria database"}, "values": {"band_gap_eV": 0.4, "gap_type": "indirect", "valence_top_at": "Γ", "conduction_bottom_at": "near k = (0, 0.5, 0)", "least_direct_gap_eV": 0.58, "least_direct_gap_at": "Γ", "band_gap_with_spin_orbit_eV": null}, "ground_state": {"method": "r²SCAN+rVV10", "program": "dft", "energy_above_hull_meV_per_atom": 13, "band_gap_eV": 0.0, "band_gap_with_spin_orbit_eV": 0.0, "magnetic_order": "ferromagnetic", "kind_of_order_is_decided_in_this_method": false}, "notes_on_the_results": {"notes": ["At their nearest, the two edges' k-points lie 0.26 Å⁻¹ apart.", "Both edges belong to the majority spin.", "The remaining notes are on the crystal's structure and ground state.", "The magnetic order is undecided, since the lowest states are too close to rank with confidence.", "The ground state's Fermi level lies about 0.3 eV below a gap of about 0.4 eV, with 1 hole between them for every 12 atoms."]}, "run_times": {"this_property": ["HSE06 single point with band energies, 2 runs (12 atoms, 48 k-points, spin-polarised): 2.6 min (bands at 5 k-points) and 4.7 min (bands at 8 k-points) on 16 vCPUs (Intel Xeon).", "HSE06 single point with band energies (12 atoms, 48 k-points, bands at 8 k-points, spin-polarised): 81 s on 32 vCPUs (Intel Xeon).", "PBEsol+U single point, 6 runs (12 atoms, 12 k-points, spin-polarised): 9 to 14 s each on 4 vCPUs (Intel Xeon), summing to 71 s.", "PBEsol+U search for the lowest filling of the orbitals (12 atoms, 12 k-points, spin-polarised, light settings): 2.0 min on 4 vCPUs (Intel Xeon).", "Together these used 2.9 vCPU-hours."]}}